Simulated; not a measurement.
{"material": "amorphous Hf₆₆Ti₂₈Nb₆ oxide", "family": "amorphous high-κ oxides", "design": {"base": "Hf", "second": "Ti", "second_percent": 28, "third": "Nb", "third_percent": 6, "fourth": null, "fourth_percent": 0, "nitrogen": 0}, "nominal_atomic_percent": {"Hf": 21.78, "Nb": 1.98, "O": 67.0, "Ti": 9.24}, "method": "The learned potential PET-MAD-S 1.6 cooled 6 melts of about 100 atoms (starting temperature 4000 to 4500 K) at 89 to 99 K/ps, with its pressure corrected to DFT's, to 45% of their starting temperature, and then to 300 K in a few ps. r²SCAN+rVV10 then relaxed each glass's atoms and volume at 0 K. Springs kept the hot anions from pairing. So fast a quench leaves more disorder than a real glass has, and the composition may really crystallise or unmix. VASP then calculated the cells in r²SCAN+rVV10 at one k-point, without spin. A cell counts as relaxed if no force is over 0.15 eV/Å. A learned potential proposes how the ions follow a strain or a field, and directions in which it slides are pinned. That can leave one cell's modulus a fifth too high. The moduli are Voigt's averages, an upper bound. Neighbours are counted within 1.32 times the cation's usual distance to its three nearest anions, and their means are over the cations. The mean bond length averages each kind of bond's median. The formation energy is from the elements' crystals and molecules, whose runs had their own cutoff and k-meshes, with no correction. The electrons' responses are plain r²SCAN's. The spectrum is of independent electrons on a finer mesh, with the empty bands raised by HSE06's shift. Tauc's line is fitted where α is 30,000 to 200,000 per cm, and no gap is given where it ends well below the cells' lowest transitions. The index is at 633 nm, from ε∞ in a finite field, with that spectrum's dispersion.", "check_against_measurements": {"summary": "Against measurements on dense films and bulk glasses of oxides and oxynitrides, this method's mean error, and its root-mean-square error in a change, were: density 1% low and 5% (45 cases); Young's modulus 18% low and 21% (29 cases); index 1% high and 3% (34 cases); dielectric constant κ 3% low and 37% (76 cases); Tauc gap 13% low and 23% (31 cases, and 1 with no value). Over amorphous materials of all sorts, they were 1% high and 2% for 50 bond lengths, and 1% high and 13% for 53 coordination numbers. No formation energy or thermal conductivity was compared.", "properties": {"density": {"bar": "met", "least_change_taken_as_resolved": "12%"}, "Young's modulus": {"bar": "missed, with an error in a change of 21% (23% among films), against a bar of 11% and 64% for predicting no change", "least_change_taken_as_resolved": "26%"}, "refractive index": {"bar": "missed, with an error in a change of 4.1% among films, against a bar of 3.5% and 19% for predicting no change", "least_change_taken_as_resolved": "7%"}, "dielectric constant κ": {"bar": "missed, with an error in a change of 37% (45% among films), against a bar of 15% and 90% for predicting no change", "least_change_taken_as_resolved": "57%"}, "Tauc gap": {"bar": "missed, with an error in a change of 23%, against a bar of 9% and 39% for predicting no change", "least_change_taken_as_resolved": "26%"}, "mean bond length": {"bar": "missed, with an error in a change of 2.7% among films, against a bar of 2% and 22% for predicting no change", "least_change_taken_as_resolved": "4%"}, "mean coordination number": {"bar": "missed, with an error in a change of 13% (15% among films), against a bar of 10% and 69% for predicting no change", "least_change_taken_as_resolved": "17%"}}}, "density_g_per_cm3": {"mean": 7.728, "standard_error": 0.062, "cells": 6}, "youngs_modulus_gpa": {"mean": 145.287, "standard_error": 6.191, "cells": 6}, "refractive_index": {"mean": 2.189, "standard_error": 0.011, "cells": 4}, "static_dielectric_constant": {"mean": 22.246, "standard_error": 0.365, "cells": 4}, "tauc_gap_ev": {"mean": 4.383, "standard_error": 0.033, "cells": 4}, "mean_coordination": {"mean": 6.192, "standard_error": 0.05, "cells": 6}, "mean_bond_length_angstrom": {"mean": 2.055, "standard_error": 0.003, "cells": 6}, "formation_energy_ev_per_atom": {"mean": -3.563, "standard_error": 0.005, "cells": 6}, "reuss_lower_bound_on_youngs_modulus_gpa": 138.205, "neighbours": {"Hf": {"O": {"number": 6.55, "median_distance_angstrom": 2.108}}, "Nb": {"O": {"number": 6.167, "median_distance_angstrom": 2.003}}, "O": {"Hf": {"number": 2.134, "median_distance_angstrom": 2.108}, "Nb": {"number": 0.184, "median_distance_angstrom": 2.003}, "Ti": {"number": 0.731, "median_distance_angstrom": 1.913}}, "Ti": {"O": {"number": 5.345, "median_distance_angstrom": 1.913}}}, "spectrum": {"note": "Near and below the gap it includes the defect states that so fast a quench leaves.", "photon_energy_ev": [3.4, 3.9, 4.4, 4.9, 5.4, 5.9, 6.4, 6.9, 7.4], "epsilon_2": [0.0, 0.0, 0.045, 0.573, 1.989, 3.044, 3.644, 3.979, 4.552]}, "notes_on_the_results": {"remarks": ["HSE06's highest filled and lowest empty levels at Γ, which may be a defect's, lie 4.23, 4.54, 4.20, 4.28 eV apart in the cells. It puts the six levels on each side of the gap 1.19 eV further apart, on average, than r²SCAN does.", "Tauc's line is fitted to the cells' mean r²SCAN spectrum of independent electrons, raised by that much, where α is 30,000 to 200,000 cm⁻¹. α first reaches 10,000 cm⁻¹ at 4.60 eV and 100,000 cm⁻¹ at 5.10 eV.", "The cells' own indices are 2.216, 2.187, 2.160, 2.193, and those cells' mean density is 7.733 g/cm³."]}, "run_times": ["melt and quench on the learned potential PET-MAD-S 1.6 (with VASP's single points, to correct its pressure), 6 runs (97 to 103 atoms): 6,106 to 11,643 s each on 4 vCPUs (AMD EPYC, Intel Xeon).", "r²SCAN+rVV10 relaxation in VASP, 6 runs (97 to 103 atoms): 323 to 2,230 s each on 16 vCPUs (AMD EPYC, Intel Xeon).", "r²SCAN response to a field in VASP, 4 runs (97 to 103 atoms): 1,819 to 2,492 s each on 16 vCPUs (AMD EPYC).", "r²SCAN+rVV10 force constants in VASP, 4 runs (97 to 103 atoms): 936 to 1,815 s each on 16 vCPUs (AMD EPYC).", "r²SCAN+rVV10 elastic constants in VASP, 6 runs (97 to 103 atoms): 1,133 to 3,286 s each on 16 vCPUs (AMD EPYC, Intel Xeon).", "HSE06 levels in VASP, 4 runs (97 to 103 atoms): 187 to 370 s each on 16 vCPUs (AMD EPYC, Intel Xeon).", "r²SCAN optical spectrum in VASP, 4 runs (97 to 103 atoms): 536 to 741 s each on 16 vCPUs (AMD EPYC, Intel Xeon)."]}